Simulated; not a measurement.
{"formula": "BaMg4Si3", "space_group": "P4/mmm", "property": "electric field gradients and quadrupole couplings", "method": {"name": "r²SCAN", "program": "dft", "known_error": "In our tests on 74 crystals, 83 quadrupole couplings of various elements lay typically 10% from the measured ones, and within 25% four times in five, though small ones can be far off."}, "notes": ["The gradients are for atoms at rest. Vzz is the tensor's principal value of largest size. A coupling is the size of eQVzz/h, for the isotope's tabulated quadrupole moment Q (Stone, IAEA, INDC(NDS)-0833, 2021). A site's number counts its element's sites in the structure's order."], "caution": "Some of these results are doubtful; see the notes after them.", "structure": {"cell": {"a": 4.61, "c": 8.593}, "sites": [["Ba", "1a", 0, 0, 0], ["Mg", "4i", 0, 0.5, 0.3176], ["Si", "1b", 0, 0, 0.5], ["Si", "2h", 0.5, 0.5, 0.1427]], "relaxed_in": "r²SCAN", "starting_structure": "a measured one from the Crystallography Open Database"}, "values": {"sites": {"Ba": {"Vzz_1e21_V_per_m2": 7.95, "asymmetry": 0.0, "isotope": "137Ba", "quadrupole_coupling_size_MHz": 45.4, "highest_NQR_line_MHz": 22.7}, "Mg": {"Vzz_1e21_V_per_m2": 0.25, "asymmetry": 0.52, "Vzz_axis": "at right angles to c", "isotope": "25Mg", "quadrupole_coupling_size_MHz": 1.21, "highest_NQR_line_MHz": 0.348}, "Si1": {"Vzz_1e21_V_per_m2": 0.45, "asymmetry": 0.0}, "Si2": {"Vzz_1e21_V_per_m2": 3.3, "asymmetry": 0.0}}}, "ground_state": {"method": "r²SCAN", "program": "dft", "energy_above_hull_meV_per_atom": 0, "magnetic_order": "none"}, "notes_on_the_results": {"notes": ["At Ba, Si1 and Si2, a coarser mesh of k-points may change the gradient by up to a quarter, or by 0.04 × 10²¹ V/m² where it is small."]}, "run_times": {"this_property": ["r²SCAN single point with electric field gradients (8 atoms, 2,250 k-points): 5 s on 16 vCPUs (AMD EPYC).", "r²SCAN single point with electric field gradients (8 atoms, 980 k-points): 15 s on 4 vCPUs (Intel Xeon).", "Together these used 2.3 vCPU-minutes."]}}